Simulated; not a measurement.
{"formula": "La2Ni3RhSb4", "space_group": "P-4m2", "property": "electric field gradients and quadrupole couplings", "method": {"name": "r²SCAN", "program": "our DFT code", "known_error": "In our tests on 74 crystals, 83 quadrupole couplings of various elements lay typically 10% from the measured ones, and within 25% four times in five, though small ones can be far off."}, "notes": ["The gradients are for atoms at rest. Vzz is the tensor's principal value of largest size. A coupling is the size of eQVzz/h, for the isotope's tabulated quadrupole moment Q (Stone, IAEA, INDC(NDS)-0833, 2021). A site's number counts its element's sites in the structure's order.", "Spin–orbit coupling is left out, which can move the gradients at and beside Sb. In our tests it moved some heavy elements' by next to nothing, and Bi's in Bi₂Se₃ by over half."], "caution": "Some of these results are doubtful; see the notes after them.", "structure": {"cell": {"a": 4.537, "c": 10.034}, "sites": [["La", "2g", 0, 0.5, 0.2426], ["Ni", "1a", 0, 0, 0], ["Ni", "2g", 0, 0.5, 0.6175], ["Rh", "1b", 0.5, 0.5, 0], ["Sb", "1c", 0.5, 0.5, 0.5], ["Sb", "1d", 0, 0, 0.5], ["Sb", "2g", 0, 0.5, 0.869]], "relaxed_in": "r²SCAN", "starting_structure": "a calculated one from the Alexandria database"}, "values": {"sites": {"La": {"Vzz_1e21_V_per_m2": -1.1, "asymmetry": 0.98, "isotope": "139La", "quadrupole_coupling_size_MHz": 5.5, "highest_NQR_line_MHz": 1.06}, "Ni1": {"Vzz_1e21_V_per_m2": null}, "Ni2": {"Vzz_1e21_V_per_m2": 0.64, "asymmetry": 0.55, "isotope": "61Ni", "quadrupole_coupling_size_MHz": 2.51, "highest_NQR_line_MHz": 1.32}, "Rh": {"Vzz_1e21_V_per_m2": -2.14, "asymmetry": 0.0}, "Sb1": {"Vzz_1e21_V_per_m2": -18.7, "asymmetry": 0.0, "Vzz_axis": "along c", "isotope": "121Sb", "quadrupole_coupling_size_MHz": 245, "highest_NQR_line_MHz": 73.5}, "Sb2": {"Vzz_1e21_V_per_m2": -18.1, "asymmetry": 0.0, "Vzz_axis": "along c", "isotope": "121Sb", "quadrupole_coupling_size_MHz": 237, "highest_NQR_line_MHz": 71.2}, "Sb3": {"Vzz_1e21_V_per_m2": -3.02, "asymmetry": 0.42, "Vzz_axis": "at right angles to c", "isotope": "121Sb", "quadrupole_coupling_size_MHz": 39.6, "highest_NQR_line_MHz": 11.5}}}, "ground_state": {"method": "r²SCAN", "program": "our DFT code", "energy_above_hull_meV_per_atom": 14, "magnetic_order": "none"}, "notes_on_the_results": {"notes": ["In 10²¹ V/m², Vzz comes out as +0.09 (asymmetry 0.00) at Ni1. That isn't given as a value, since it changes much with the k-points.", "By Löwdin's projections, Sb1's p orbital along the axis of Vzz holds 1.31 electrons, and the two across it 1.10 each on average; Sb2's p orbital along the axis of Vzz holds 1.31 electrons, and the two across it 1.11 each on average; Sb3's p orbital along the axis of Vzz holds 1.20 electrons, and the two across it 1.22 each on average. These counts move charge from anions to cations, so they compare only between sites with like neighbours, and to about 0.03 electron. In our tests such counts followed large changes of a gradient, but not always those of about 10%.", "The gradient at Ni2 is less sure than the known error says. In our repeats of gradients over 0.3 × 10²¹ V/m² that passed our other checks, our DFT code's and VASP's sizes differed by over a quarter at 17 of 48 sites of Ni and 12 of 44 of Ir, against 4% of all others.", "At La, Ni2 and Rh, a coarser mesh of k-points may change the gradient by up to a quarter, or by 0.04 × 10²¹ V/m² where it is small.", "Where the asymmetry is near 1, Vzz's sign and axis say little."]}, "run_times": {"this_property": ["Our DFT code, r²SCAN single point with electric field gradients, 2 runs (10 atoms): 25 s (968 k-points) and 43 s (1,960 k-points) on 16 vCPUs (AMD EPYC).", "Our DFT code, r²SCAN single point (10 atoms, 432 k-points): 68 s on 4 vCPUs (AMD EPYC).", "Together these used 23 vCPU-minutes."]}}